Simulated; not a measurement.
{"formula": "RbCuSb2Se4·H2O", "space_group": "Pnma", "property": "Mössbauer parameters", "of": {"nucleus": "121Sb"}, "method": {"name": "r²SCAN", "program": "dft", "known_error": "In our tests its isomer shifts missed 16 measured ones by 0.5 mm/s on average, and its quadrupole couplings missed 83 measured ones of various elements, three of them Sb's, by 10% in the median."}, "notes": ["The parameters are for atoms at rest. Velocities are for the γ ray of 37.13 keV. The coupling is eQVzz, for the ground level's tabulated quadrupole moment Q of −543 mb (Stone, IAEA, INDC(NDS)-0833, 2021). A site's number counts its element's sites in the structure's order.", "The isomer shift is against InSb, from the density at the nucleus by a straight line that is fitted to the measured shifts of 16 sites. In our tests that line put InSb itself at +0.47 mm/s, and not at zero. How well it ranks similar crystals hasn't been tested.", "Spin–orbit coupling is left out, which can move the gradients at and beside Sb. In our tests it moved some heavy elements' by next to nothing, and Bi's in Bi₂Se₃ by over half.", "The remaining notes are on the crystal's structure and ground state.", "r²SCAN puts Cu's and Ag's filled d levels too high, so such a compound's gap is typically 0.6 to 1.1 eV too narrow, and can close."], "structure": {"cell": {"a": 11.113, "b": 4.08, "c": 21.543}, "sites": [["Rb", "4c", 0.1405, 0.25, 0.0805], ["Cu", "4c", 0.0964, 0.25, 0.2761], ["Sb", "4c", 0.1245, 0.25, 0.7625], ["Sb", "4c", 0.4628, 0.25, 0.9196], ["O", "4c", 0.0785, 0.25, 0.947], ["H", "8d", 0.1164, 0.0669, 0.9255], ["Se", "4c", 0.1426, 0.25, 0.5039], ["Se", "4c", 0.2922, 0.25, 0.3364], ["Se", "4c", 0.4011, 0.25, 0.7097], ["Se", "4c", 0.4281, 0.25, 0.1506]], "relaxed_in": "r²SCAN", "starting_structure": "a calculated one from the Materials Project"}, "values": {"sites": {"Sb1": {"isomer_shift_mm_per_s": -5.92, "quadrupole_coupling_mm_per_s": 9.84, "Vzz_1e21_V_per_m2": -22.4, "asymmetry": 0.03, "Vzz_axis": "at 31° to its shortest bond (to Se)"}, "Sb2": {"isomer_shift_mm_per_s": -5.98, "quadrupole_coupling_mm_per_s": 7.14, "Vzz_1e21_V_per_m2": -16.3, "asymmetry": 0.12, "Vzz_axis": "at 16° to its shortest bond (to Se)"}}, "mean_isomer_shift_mm_per_s": -5.95}, "ground_state": {"method": "r²SCAN", "program": "dft", "energy_above_hull_meV_per_atom": 12, "magnetic_order": "none"}, "notes_on_the_results": {"notes": ["By Löwdin's projections, Sb1's valence shell holds 1.87 s and 2.52 p electrons, of which the p orbital along the axis of Vzz holds 0.94 electrons, and the two across it 0.79 each on average; Sb2's valence shell holds 1.89 s and 2.50 p electrons, of which the p orbital along the axis of Vzz holds 0.91 electrons, and the two across it 0.80 each on average. These counts move charge from anions to cations, so they compare only between sites with like neighbours, and to about 0.03 electron. In our tests an imbalance of under 0.2 electron followed the gradient poorly. In a few test crystals an s electron was worth about −19 mm/s of shift, and a p electron +1."]}, "run_times": {"this_property": ["r²SCAN single point with electric field gradients (44 atoms, 40 k-points): 28 s on 16 vCPUs (AMD EPYC).", "r²SCAN single point (44 atoms, 40 k-points): 97 s on 16 vCPUs (Intel Xeon).", "Together these used 33 vCPU-minutes."]}}